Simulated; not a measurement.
{"formula": "ScNi3Zn2", "space_group": "P6/mmm", "property": "electric field gradients and quadrupole couplings", "method": {"name": "r²SCAN", "program": "our DFT code", "known_error": "In our tests on 74 crystals, 83 quadrupole couplings of various elements lay typically 10% from the measured ones, and within 25% four times in five, though small ones can be far off."}, "notes": ["The gradients are for atoms at rest. Vzz is the tensor's principal value of largest size. A coupling is the size of eQVzz/h, for the isotope's tabulated quadrupole moment Q (Stone, IAEA, INDC(NDS)-0833, 2021).", "The gradient at Ni is less sure than the known error says. In our repeats of gradients over 0.3 × 10²¹ V/m² that passed our other checks, our DFT code's and VASP's sizes differed by over a quarter at 17 of 48 sites of Ni and 12 of 44 of Ir, against 4% of all others."], "caution": "Some of these results are doubtful; see the notes after them.", "structure": {"cell": {"a": 4.954, "c": 3.836}, "sites": [["Sc", "1a", 0, 0, 0], ["Ni", "3g", 0.5, 0, 0.5], ["Zn", "2c", "1/3", "2/3", 0]], "relaxed_in": "r²SCAN", "starting_structure": "a calculated one from the Alexandria database"}, "values": {"sites": {"Sc": {"Vzz_1e21_V_per_m2": 1.59, "asymmetry": 0.0, "Vzz_axis": "along c", "isotope": "45Sc", "quadrupole_coupling_size_MHz": 8.43, "highest_NQR_line_MHz": 1.81}, "Ni": {"Vzz_1e21_V_per_m2": -3.76, "asymmetry": 0.13, "isotope": "61Ni", "quadrupole_coupling_size_MHz": 14.7, "highest_NQR_line_MHz": 7.38}, "Zn": {"Vzz_1e21_V_per_m2": -6.74, "asymmetry": 0.0, "isotope": "67Zn", "quadrupole_coupling_size_MHz": 19.9, "highest_NQR_line_MHz": 5.96}}}, "ground_state": {"method": "r²SCAN", "program": "our DFT code", "energy_above_hull_meV_per_atom": 83, "magnetic_order": "none"}, "notes_on_the_results": {"notes": ["At Ni and Zn, a coarser mesh of k-points may change the gradient by up to a quarter, or by 0.04 × 10²¹ V/m² where it is small."]}, "run_times": {"this_property": ["Our DFT code, r²SCAN single point with electric field gradients, 2 runs (6 atoms): 19 s (2,873 k-points) and 38 s (6,069 k-points) on 4 vCPUs (AMD EPYC)."]}}